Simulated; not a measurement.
{"formula": "ErRh4B4", "space_group": "I4_1/acd", "property": "Bader charges", "method": {"name": "r²SCAN, with Bader's analysis of the density", "program": "our DFT code", "known_error": "In our tests on ten compounds of lanthanides with 4f in the core, our DFT code's charge on the lanthanide was 0.03 to 0.08 e higher than VASP's, and no other element's differed by more."}, "notes": ["A Bader charge is not an oxidation state: in a salt it's usually smaller, and in an alloy it also counts how the atoms share the space.", "Our own script averages the atoms' charges, and gives any maximum of the density on a bond between two like atoms of a non-metal or metalloid to those atoms.", "Electrons between the atoms, as in an electride, count as an atom's unless the density has a maximum there.", "The remaining notes are on the crystal's structure and ground state.", "A real form can lie above another if it is made at high pressure or temperature. DFT can also misrank two forms, as r²SCAN puts rutile above anatase, and hcp Co above bcc.", "Er is calculated as trivalent, with its 4f electrons held in the core, so their moment and levels are left out. Its PAW file is pslibrary's, regenerated with an added f projector that was set by agreement with VASP."], "caution": "The crystal's structure or ground state is in some doubt; see the notes after the results.", "structure": {"origin_choice": 2, "cell": {"a": 7.481, "c": 14.802}, "sites": [["Er", "8b", 0, 0.25, 0.125], ["Rh", "32g", 0.1161, 0.0969, 0.4385], ["B", "32g", 0.1395, 0.0802, 0.2932]], "relaxed_in": "r²SCAN", "starting_structure": "a measured one from the Crystallography Open Database"}, "values": {"mean_charges_e": {"Er": 1.78, "Rh": -0.33, "B": -0.11}, "mean_basin_volumes_Å3": {"Er": 13.7, "Rh": 14.8, "B": 7.7}}, "ground_state": {"method": "r²SCAN", "program": "our DFT code", "energy_above_hull_meV_per_atom": 21, "magnetic_order_without_4f_moments": "none"}, "notes_on_the_results": {"notes": ["The remaining notes are on the crystal's structure and ground state.", "Another structure of this formula, one from the Materials Project in space group Ccce, lies 6 meV per atom below the crystal."]}, "run_times": {"this_property": ["Our DFT code, r²SCAN single point with Bader charges (36 atoms, 245 k-points): 30 s on 16 vCPUs (AMD EPYC)."]}}